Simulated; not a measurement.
{"formula": "Ca2Ni6SiB", "space_group": "R-3m", "property": "Bader charges", "method": {"name": "r²SCAN, with Bader's analysis of the density", "program": "our DFT code", "known_error": "In our tests on over 100 crystals, our DFT code's and VASP's mean charges of an element differed by 0.01 e in the median, and by about 0.3 e at most, in perchlorates, where our DFT code's match a calculation with all the electrons."}, "notes": ["A Bader charge is not an oxidation state: in a salt it's usually smaller, and in an alloy it also counts how the atoms share the space.", "Our own script averages the atoms' charges, and gives any maximum of the density on a bond between two like atoms of a non-metal or metalloid to those atoms.", "Electrons between the atoms, as in an electride, count as an atom's unless the density has a maximum there."], "values": {"mean_charges_e": {"Ca": 1.36, "Ni": -0.36, "Si": -0.07, "B": -0.46}, "mean_basin_volumes_Å3": {"Ca": 13.0, "Ni": 14.9, "Si": 15.9, "B": 8.6}}, "structure": {"cell": {"a": 5.429, "c": 16.41}, "sites": [["Ca", "6c", 0, 0, 0.2833], ["Ni", "18h", 0.1484, 0.8516, 0.1123], ["Si", "3a", 0, 0, 0], ["B", "3b", 0, 0, 0.5]], "relaxed_in": "r²SCAN", "starting_structure": "a calculated one from the Alexandria database"}, "ground_state": {"method": "r²SCAN", "program": "our DFT code", "energy_above_hull_meV_per_atom": 51, "magnetic_order": "none"}, "run_times": {"this_property": ["Our DFT code, r²SCAN single point with Bader charges (10 atoms, 675 k-points): 44 s on 4 vCPUs (AMD EPYC)."]}}